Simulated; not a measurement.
{"formula": "Fr2CoF6", "space_group": "Fm-3m", "property": "Bader charges", "method": {"name": "r²SCAN+U (U = 2.3 eV on Co), with Bader's analysis of the density", "program": "our DFT code", "known_error": "In our tests on over 100 crystals, our DFT code's and VASP's mean charges of an element differed by 0.01 e in the median, and by about 0.3 e at most, in perchlorates, where our DFT code's match a calculation with all the electrons."}, "notes": ["A Bader charge is not an oxidation state: in a salt it's usually smaller, and in an alloy it also counts how the atoms share the space.", "Our own script averages the atoms' charges, and gives any maximum of the density on a bond between two like atoms of a non-metal or metalloid to those atoms.", "The values leave out spin–orbit coupling.", "The remaining notes are on the crystal's structure and ground state.", "Nearly all the compounds of Fr from which the hull is built are copies of like elements' compounds, so a missing competing phase is likelier than usual.", "In our tests on five chlorides and bromides, the gap in r²SCAN with a U was up to 1.5 eV too narrow. We have tested no fluoride, whose gap may be several eV too narrow.", "With spin–orbit coupling a gap in r²SCAN+U is usually too narrow, so it needn't be nearer the real one than the gap without.", "r²SCAN+U can choose the wrong magnetic order, or give one to a crystal that really has none."], "caution": "The crystal's structure or ground state is in some doubt; see the notes after the results.", "values": {"mean_charges_e": {"Fr": 0.96, "Co": 1.99, "F": -0.65}, "mean_basin_volumes_Å3": {"Fr": 39.3, "Co": 6.1, "F": 15.2}}, "structure": {"cell": {"a": 9.108}, "sites": [["Fr", "8c", 0.25, 0.25, 0.25], ["Co", "4a", 0, 0, 0], ["F", "24e", 0.1968, 0, 0]], "relaxed_in": "r²SCAN+U (U = 2.3 eV on Co)", "starting_structure": "a guess, made by putting other elements into another crystal's structure, with its cell estimated from like compounds, by learned potentials and a fit to DFT's volumes"}, "ground_state": {"method": "r²SCAN+U", "program": "our DFT code", "energy_above_hull_meV_per_atom": 0, "magnetic_order": "ferromagnetic", "kind_of_order_is_decided_in_this_method": false}, "notes_on_the_results": {"notes": ["The basins leave out 7% of the cell, where the density is under 0.001 electrons per bohr³.", "The remaining notes are on the crystal's structure and ground state.", "The magnetic order is undecided, since the lowest states are too close to rank with confidence.", "The gap depends on the order: in r²SCAN+U and on the same k-points, another state, with opposed spins and no net moment, has a gap that is 0.08 eV wider."]}, "run_times": {"this_property": ["Our DFT code, r²SCAN+U single point with Bader charges (9 atoms, 6×6×6 k-mesh, spin-polarised): 66 s on 4 vCPUs (Intel Xeon)."]}}